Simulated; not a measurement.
{"formula": "SrGe2", "space_group": "Pnma", "property": "surface energy and band edges", "of": {"face": "(0 0 1)", "termination": "Sr, with 2 Ge at 0.54 Å beneath it as cut"}, "method": {"name": "r²SCAN on a slab, with HSE06 for the band edges that are marked so", "program": "dft", "known_error": "In our tests on ten faces, ionisation energies were on average 0.4 eV off in HSE06 and 0.8 in r²SCAN, and up to 1.1 and 1.7 too low (MgO), and seven faces' affinities 0.3 and 0.4 eV off on average, and up to 0.9 and 1.2; the surface energy is untested."}, "notes": ["The cut breaks 20.7 Sr–Ge (3.25 to 3.65 Å) bonds per nm², for the two new faces together.", "The slab is bare and stoichiometric. A learned potential (PET-OMat) chose its cut and starting positions, from which r²SCAN relaxed it, with its middle held. A reconstruction may have been missed.", "The remaining notes are on the crystal's structure and ground state.", "A real form can lie above another if it is made at high pressure or temperature. DFT can also misrank two forms, as r²SCAN puts rutile above anatase, and hcp Co above bcc."], "values": {"surface_energy_J_per_m2": 0.5, "ionisation_energy_eV": 3.08, "electron_affinity_eV": 2.45, "ionisation_energy_hse06_eV": 3.19, "electron_affinity_hse06_eV": 2.39, "gap_at_face_eV": 0.63, "tensile_surface_stress_averaged_over_directions_N_per_m": 0.3, "outer_atoms_move_out_from_slab_middle_A": {"Sr": -0.29}}, "structure": {"cell": {"a": 8.783, "b": 6.586, "c": 11.247}, "sites": [["Sr", "4c", 0.0139, 0.25, 0.1964], ["Sr", "4c", 0.3489, 0.25, 0.9063], ["Ge", "4c", 0.199, 0.25, 0.4538], ["Ge", "4c", 0.436, 0.25, 0.5892], ["Ge", "8d", 0.1966, 0.0573, 0.6485]], "relaxed_in": "r²SCAN", "starting_structure": "a calculated one from the Materials Project", "slab": {"atoms": 48, "thickness_A": 22.5, "surface_cell": {"a": 6.59, "b": 8.78, "gamma": 90.0}}}, "ground_state": {"method": "r²SCAN", "program": "dft", "energy_above_hull_meV_per_atom": 16, "magnetic_order": "none"}, "notes_on_the_results": {"notes": ["The remaining notes are on the crystal's structure and ground state.", "The crystal lies 16 meV per atom above another structure of this formula, a measured one (COD 7221212) in space group P-3m1.", "At its size, the gap in r²SCAN is typically 20 to 40% too narrow, by our tests, and can be under half the real one."]}, "run_times": {"this_property": ["The learned potential PET-OMat, first guess at the structure, which DFT may not use (24 atoms): 9 s on 4 vCPUs (Intel Xeon).", "The learned potential PET-OMat, screening and relaxations of candidate slabs, 4 runs (at most 128 atoms): from 54 s (1 face) to 4.7 min (13 faces) on 16 vCPUs, summing to 8.2 min.", "r²SCAN relaxation in a fixed cell (24 atoms, 12 k-points, cell with vacuum, 5 steps): 83 s on 4 vCPUs (Intel Xeon 6975P-C).", "r²SCAN relaxation in a fixed cell, 9 runs (cell with vacuum): from 45 s (48 atoms, 8 k-points, 5 steps) to 2.4 min (72 atoms, 8 k-points, 5 steps) on 16 vCPUs (Intel Xeon), summing to 12 min.", "r²SCAN single point, 5 runs (24 atoms): from 37 s (6 k-points, cell with vacuum) to 91 s (60 k-points) on 4 vCPUs (Intel Xeon), summing to 5.0 min.", "r²SCAN single point, 13 runs (cell with vacuum): from 21 s (48 atoms, 6 k-points) to 1.8 min (72 atoms, 10 k-points) on 16 vCPUs, summing to 12 min.", "r²SCAN single point with band energies, 5 runs (cell with vacuum): from 2.1 min (48 atoms, 20 k-points, bands at 16 k-points) to 4.1 min (72 atoms, 10 k-points, bands at 14 k-points) on 16 vCPUs (Intel Xeon), summing to 15 min.", "r²SCAN single point with band energies, 2 runs (24 atoms, bands at 1 k-point): 33 s (24 k-points) and 40 s (32 k-points) on 4 vCPUs (Intel Xeon).", "HSE06 single point with band energies (24 atoms, 24 k-points, bands at 2 k-points): 53 s on 32 vCPUs (Intel Xeon).", "HSE06 single point, 5 runs (6 k-points, cell with vacuum): from 68 s (24 atoms) to 8.9 min (48 atoms) on 16 vCPUs (Intel Xeon), summing to 24 min.", "Together these used 20 vCPU-hours.", "These runs were for 5 cuts of its faces together."]}}